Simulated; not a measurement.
{"formula": "Cs2Zn3PuF12", "space_group": "C2/m", "property": "relaxed structure and formation energy", "method": {"name": "r²SCAN+U (U = 1 eV on Pu)", "program": "dft", "known_error": "On 18 oxides and halides of Np and Pu in our tests, each left out of the fit of its elements' energies, it missed measured formation enthalpies by 0.04 eV per atom on average, but, partly against estimated enthalpies, it put some halides 0.05 to 0.27 too low."}, "notes": ["A learned potential took the relaxation's first steps, and DFT finished it. No distortion of lower symmetry was looked for, except any that an order of spins or orbitals brings, so the crystal may be unstable against one.", "The values with spin–orbit coupling rest on a further run, with no atom moved and the spins started along c. All the others leave it out.", "The hull is built from a list of measured and predicted phases of these elements, in the same method. Most of those were relaxed by a learned potential and then loosely by DFT, which in a few left the potential's cell as it was.", "The energies of the metals with a U, and of O₂, F₂ and Cl₂, each have a shift that is fitted to measured formation enthalpies.", "The density takes Pu's mass number as 244.", "A label such as Zn1 counts that element's sites, in the structure's order.", "The formation energy is relative to bcc Cs, hcp Zn, Pu's fitted energy and F₂'s fitted energy.", "Our list of phases has no other structure of this formula, so none was compared.", "The moments on plutonium are the spins alone, without the orbital moment, which opposes the spin and is usually as large or larger. The real moments on plutonium, and their order, may be quite different, or they may vanish.", "Plutonium has no stable isotope, so this crystal is radioactive.", "The formation energy isn't corrected for spin–orbit coupling.", "In our tests on NpO₂ and PuO₂, the gap in r²SCAN+U was 0.9 to 1.4 eV too narrow (against the measured gaps in McCleskey et al., J. Appl. Phys. 113, 013515, 2013).", "r²SCAN+U can choose the wrong magnetic order, or give one to a crystal that really has none."], "caution": "Some of these results are doubtful; see the notes after them.", "values": {"formation_energy_eV_per_atom": -3.051, "energy_above_hull_meV_per_atom": 36, "band_gap_eV": 1.03, "gap_is_direct": true, "least_direct_gap_eV": 1.03, "density_g_per_cm3": 5.02, "volume_Å3_per_atom": 17.17, "magnetic_order": "ferromagnetic", "kind_of_order_is_decided_in_this_method": false, "net_moment_μB_per_formula_unit": 4.0, "band_gap_with_spin_orbit_eV": 1.17, "dimensions_of_bonding": 3, "is_polar": false, "nearest_neighbours_Å": {"Zn–F": 1.96, "Pu–F": 2.17, "Cs–F": 3.19}, "neighbours": {"Cs": "13 F at 3.19 to 3.76 Å [2 more F at 3.99 Å]", "Zn1 and Zn2": "6 F at 1.96 to 2.15 Å [ZnF₆ octahedron, angles 85 to 95°]", "Pu": "6 F (4 at 2.17 and 2 at 2.18 Å) [PuF₆ octahedron, angles 79 to 101°]", "F1": "1 Zn at 2.14 Å, 1 Pu at 2.18 Å and 3 Cs (1 at 3.29 and 2 at 3.76 Å)", "F2 and F3": "2 Zn at 1.96 to 1.97 Å (143 to 144° apart) and 2 Cs at 3.19 to 3.34 Å", "F4": "1 Zn at 2.15 Å, 1 Pu at 2.17 Å and 2 Cs at 3.39 and 3.52 Å"}, "shortest_distances_of_other_pairs_Å": {"Zn–Zn": 3.74, "Zn–Pu": 3.83, "Cs–Cs": 3.86}, "lowest_mixture_of_other_formulas": [{"formula": "CsZnF3", "space_group": "R-3m", "share_of_atoms": 0.463, "formation_energy_eV_per_atom": -2.805, "structure_is_from": "our own calculations"}, {"formula": "CsPu3F13", "space_group": "Pmc2_1", "share_of_atoms": 0.315, "formation_energy_eV_per_atom": -3.842, "structure_is_by_analogy": true}, {"formula": "ZnF2", "space_group": "P4_2/mnm", "share_of_atoms": 0.222, "formation_energy_eV_per_atom": -2.605, "structure_is_from": "the Materials Project"}], "energy_above_that_mixture_meV_per_atom": 36}, "structure": {"cell": {"a": 12.981, "b": 7.471, "c": 7.662, "beta": 123.69}, "sites": [["Cs", "4i", 0.3902, 0, 0.6977], ["Zn", "2a", 0, 0, 0], ["Zn", "4e", 0.25, 0.25, 0], ["Pu", "2c", 0, 0, 0.5], ["F", "4i", 0.0918, 0, 0.3331], ["F", "4i", 0.3062, 0, 0.0344], ["F", "8j", 0.1037, 0.1947, 0.0048], ["F", "8j", 0.1368, 0.2091, 0.6658]], "relaxed_in": "r²SCAN+U (U = 1 eV on Pu)", "before_relaxation": {"source": "a calculated one from the Alexandria database", "space_group": "R-3m", "cell": {"a": 7.558, "c": 20.05}, "sites": [["Cs", "6c", 0, 0, 0.4011], ["Zn", "9d", 0.5, 0, 0.5], ["Pu", "3a", 0, 0, 0], ["F", "18h", 0.1309, 0.8691, 0.1785], ["F", "18h", 0.1394, 0.8606, 0.9423]]}}, "notes_on_the_results": {"notes": ["The crystal's relaxation began in space group R-3m with 18 atoms in the primitive cell, and didn't keep that symmetry.", "Through its 6 F, each Zn shares corners with 4 Zn (Zn–F–Zn 143 to 144°) and 2 Pu. Through its 6 F, Pu shares corners with 6 Zn. That count leaves out Cs.", "The magnetic order is undecided, since the lowest states are too close to rank with confidence. The spins lie 7.5 Å or more apart and hardly couple, so they would be paramagnetic at all but the lowest temperatures.", "Occupations of the f shells' natural orbitals, out of 1 for each spin, with U = 1 eV on Pu: Pu, majority 0.99 × 4, 0.14, 0.13, 0.06 and minority 0.11, 0.10, 0.08, 0.05, 0.04, 0.03, 0.00. These 5f orbitals are found without spin–orbit coupling, which would mix them, so the real states are combinations of them.", "The electrons with a U may settle in several states, and this is the lowest that a search found in this cell. The orbitals with a U have less symmetry than the starting structure, and the atoms were free to follow. An order of f orbitals can distort a crystal far more here than it really does.", "The band gap is direct, at Γ. Both edges of the gap belong to the majority spin. The conduction bands are as low at the zone-boundary point k = (1, 0, −0.5), to within 0.01 eV. Here k is in the reciprocal axes of the conventional cell."]}, "run_times": {"relaxation_and_ground_state": ["The learned potential PET-OMat, first guess at the structure, which DFT may not use (18 atoms): 11 s on 4 vCPUs (AMD EPYC).", "r²SCAN+U single point, 11 runs (18 atoms, spin-polarised): from 46 s to 74 s (both of those: 3×3×3 k-mesh) on 4 vCPUs (Intel Xeon), summing to 9.9 min.", "r²SCAN+U single point, 5 runs (36 atoms, spin-polarised, light settings): from 19 s (15 k-points) to 50 s (18 k-points) on 16 vCPUs (Intel Xeon), summing to 2.9 min.", "r²SCAN+U search for the lowest filling of the orbitals, 3 runs (18 atoms, 2×2×2 k-mesh, spin-polarised, light settings): 55 s to 2.8 min each on 4 vCPUs (Intel Xeon), summing to 5.1 min.", "r²SCAN+U relaxation, 6 runs (spin-polarised): from 99 s (18 atoms, 128 k-points, 2 steps) to 3.1 min (18 atoms, 3×3×3 k-mesh, 11 steps) on 16 vCPUs (Intel Xeon), summing to 12 min.", "r²SCAN+U single point with band energies, 3 runs (18 atoms, spin-polarised): from 26 s (3×3×3 k-mesh, bands at 13 k-points) to 72 s (128 k-points, bands at 84 k-points) on 16 vCPUs (Intel Xeon), summing to 2.6 min.", "r²SCAN+U+SOC single point with band energies, 2 runs (18 atoms, 3×3×3 k-mesh): 2.0 min (bands at 13 k-points) and 15 min (with a search for the band edges over many further k-points) on 16 vCPUs (Intel Xeon).", "Together these used 10 vCPU-hours."]}}